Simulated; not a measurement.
{"material": "C2/m TaAs₂(100) on Pm-3m YbIn(110)", "family": "joints between two conductors", "design": {"substrate": "YbIn", "film": "TaAs2", "fit": 1}, "method": "One abrupt interface between two stoichiometric slabs in vacuum, at 0 K, with the film strained to the substrate. Indices are on the axes of each space group's standard setting. Each crystal was relaxed beforehand in r²SCAN+rVV10 in VASP. The learned potential PET-MAD ranked its faces and endings, and with D3 chose the arrangement, and but for magnetic metals and some other magnets set the film's thinning and inner displacements and each slab's far face, which DFT holds as they are. r²SCAN+rVV10 in our DFT code (PAW, 480 eV, dipole correction) relaxed up to 6 Å on each side of the interface, and the same atoms of each slab alone, for up to three pairs of endings. The values are those of the pair with the highest work of separation less the cost of its two cuts, which is the potential's less what the bare slabs gain in DFT.", "check_against_measurements": {"summary": "The works were compared with published values for 30 pairs. The 6 pairs of solid elements, whose values rest on estimated surface energies, were 0.27 J/m² off (root mean square), but the 24 of a metal on a carbide, nitride or boride, mostly measured as liquid drops and then raised by 28% (the median by which the solid metals' calculated surface energies exceed their liquids' measured surface tensions), were 1.3 J/m² too high on average, and their differences hardly beat predicting none (1.15 against 1.26 J/m²). The work functions of 41 faces, nearly all of elements, were 0.31 eV off, and 0.11 eV too low on average. Works between other compounds, and the distance, are unchecked. About a fifth of the library was added after this comparison: most of its magnets, ordered alloys and semimetals, every crystal of over 24 atoms, and those with Pr, Nd or a noble gas.", "properties": {"work of separation": {"bar": "missed, with an error in a change of 1.18 J/m², against a bar of 0.45 and 1.44 for predicting no change", "least_change_taken_as_resolved": "1.45 J/m²"}, "contact potential": {"bar": "missed, with an error in a change of 0.41 eV, against a bar of 0.30 and 0.82 for predicting no change", "least_change_taken_as_resolved": "0.45 eV"}}}, "warnings": ["Nothing tests how far the two crystals would react in time, or whether this interface could be grown. Other faces, endings or oxygen contents can give very different values."], "caution": "Some of these results are doubtful; see the notes after them.", "substrate": {"formula": "YbIn", "space_group": "Pm-3m", "lattice_lengths_A": [3.741, 3.741, 3.741], "face": "(110)", "cells_in_the_ending": 1, "outer_planes_before_relaxing": "YbIn, YbIn at 2.6 Å", "on_the_relaxed_bare_face": "each element's outermost atom lies at a depth of 0.0 Å for Yb and 0.2 Å for In", "bare_work_function_eV": 3.61}, "film": {"formula": "TaAs2", "space_group": "C2/m", "lattice_lengths_A": [9.348, 3.406, 7.78], "face": "(100)", "cells_in_the_ending": 1, "outer_planes_before_relaxing": "As, TaAs at 0.4 Å, TaAs at 2.1 Å, As at 2.5 Å", "on_the_relaxed_bare_face": "each element's outermost atom lies at a depth of 0.0 Å for As and 1.0 Å for Ta", "note": "The lattice lengths are the unstrained crystal's, and the bare levels the strained film's.", "bare_work_function_eV": 5.02}, "fit": "3 cells of TaAs₂(100) on 4 of YbIn(110), with [001] along [001], in 79.2 Å² and 94 atoms; the film is strained by +3.5% and −3.8% in the plane and +0.4% along its normal", "values": {"work_of_separation_J_per_m2": 2.17, "shortest_distance_across_A": 2.66, "contact_potential_eV": 1.41}, "standard_errors": {}, "definitions": {"work_of_separation_J_per_m2": "The energy to part the interface into two relaxed slabs, with the film still strained.", "shortest_distance_across_A": "The shortest distance between an atom of the substrate and one of the film.", "contact_potential_eV": "The film's work function less the substrate's, on the bare faces that join."}, "search": ["the learned potential PET-MAD, with D3's dispersion, relaxed 32 placings, and has a work of separation of 1.94 J/m² for this one", "YbIn ends, before relaxing and in one cell of its face, in YbIn, YbIn at 2.6 Å", "TaAs₂ ends, before relaxing and in one cell of its face, in As, TaAs at 0.4 Å, TaAs at 2.1 Å, As at 2.5 Å", "the potential has no spin, and was given Ca in place of Yb"], "other_endings": [], "bonding": "shortest distance across 2.66 Å (As–Yb, the film's atom first); contacts within 1.17 times their covalent radii and 0.7 Å of both atoms' shortest: As–Yb 13.9 per nm² at 2.66–3.38 Å, As–In 7.6 per nm² at 2.66–2.99 Å, Ta–Yb 3.8 per nm² at 3.17–3.46 Å, Ta–In 3.8 per nm² at 3.28–3.38 Å", "structure": {"cell_A": [[7.482, 0.0, 0.0], [0.0, 10.581, 0.0], [0.0, 0.0, 38.4]], "symbols": "Yb In Yb In Yb In Yb In Yb In Yb In Yb In Yb In Yb In Yb In Yb In Yb In Yb In Yb In Yb In Yb In Yb In Yb In Yb In Yb In As As Ta Ta As As As As Ta Ta As As As As Ta Ta As As As As Ta Ta As As As As Ta Ta As As As As Ta Ta As As As As Ta Ta As As As As Ta Ta As As As As Ta Ta As As", "substrate_atoms": 40, "positions_from_the_learned_potential_A": [[7.48, 0.01, 7.24], [1.87, 2.65, 7.61], [7.48, 2.65, 10.29], [1.87, 0.0, 9.98], [0.0, 0.0, 12.92], [1.87, 2.65, 12.92], [7.44, 2.36, 15.59], [2.15, 10.53, 15.76], [7.45, 10.45, 18.49], [1.54, 3.03, 18.23], [7.48, 5.3, 7.24], [1.87, 7.94, 7.61], [7.48, 7.94, 10.29], [1.87, 5.29, 9.98], [0.0, 5.29, 12.92], [1.87, 7.94, 12.92], [0.02, 8.11, 15.61], [1.57, 5.22, 15.81], [7.42, 6.17, 18.63], [2.27, 8.29, 18.27], [3.74, 0.01, 7.24], [5.61, 2.65, 7.61], [3.74, 2.65, 10.29], [5.61, 0.0, 9.98], [3.74, 0.0, 12.92], [5.61, 2.65, 12.92], [3.76, 2.82, 15.63], [5.32, 10.48, 15.75], [3.9, 0.84, 18.58], [6.17, 3.02, 18.49], [3.74, 5.3, 7.24], [5.61, 7.94, 7.61], [3.74, 7.94, 10.29], [5.61, 5.29, 9.98], [3.74, 5.29, 12.92], [5.61, 7.94, 12.92], [3.67, 7.61, 15.48], [5.9, 5.28, 15.74], [3.87, 5.19, 18.46], [5.15, 8.28, 17.97], [0.17, 1.2, 31.16], [4.54, 10.02, 30.86], [1.91, 10.02, 30.52], [5.69, 8.26, 29.22], [3.09, 1.2, 28.97], [0.19, 10.03, 28.57], [5.17, 10.02, 27.16], [2.28, 1.2, 26.68], [7.14, 1.21, 26.58], [3.43, 10.02, 25.06], [0.8, 10.03, 24.96], [5.41, 1.2, 24.5], [2.91, 1.2, 23.08], [7.47, 10.08, 22.7], [4.87, 10.01, 22.42], [0.99, 8.26, 21.16], [5.99, 1.2, 20.7], [2.76, 9.97, 20.58], [0.17, 4.73, 31.16], [4.54, 2.97, 30.86], [1.91, 2.96, 30.52], [5.69, 1.21, 29.22], [3.09, 4.73, 28.97], [0.19, 2.97, 28.57], [5.17, 2.97, 27.16], [2.28, 4.73, 26.68], [7.14, 4.73, 26.58], [3.44, 2.97, 25.07], [0.82, 2.97, 24.99], [5.41, 4.74, 24.49], [2.91, 4.74, 23.07], [0.0, 2.97, 22.76], [4.91, 2.96, 22.46], [1.11, 1.32, 21.14], [5.96, 4.73, 20.69], [3.0, 2.98, 20.5], [0.17, 8.25, 31.16], [4.54, 6.5, 30.86], [1.91, 6.49, 30.52], [5.69, 4.73, 29.22], [3.09, 8.25, 28.97], [0.19, 6.5, 28.57], [5.17, 6.5, 27.16], [2.28, 8.26, 26.68], [7.14, 8.26, 26.58], [3.43, 6.5, 25.05], [0.8, 6.49, 24.96], [5.41, 8.26, 24.47], [2.87, 8.26, 23.1], [7.47, 6.43, 22.7], [4.87, 6.52, 22.42], [1.1, 4.61, 21.13], [5.93, 8.28, 20.56], [2.77, 6.53, 20.61]], "relaxed_positions_A": [[7.48, 0.01, 7.24], [1.87, 2.65, 7.61], [7.48, 2.65, 10.29], [1.87, 0.0, 9.98], [0.0, 0.0, 12.92], [1.87, 2.65, 12.92], [7.48, 2.46, 15.5], [2.06, 10.58, 15.73], [7.41, 10.43, 18.5], [1.37, 3.02, 18.19], [7.48, 5.3, 7.24], [1.87, 7.94, 7.61], [7.48, 7.94, 10.29], [1.87, 5.29, 9.98], [0.0, 5.29, 12.92], [1.87, 7.94, 12.92], [0.03, 8.1, 15.61], [1.65, 5.29, 15.82], [7.37, 6.16, 18.63], [2.2, 8.24, 18.15], [3.74, 0.01, 7.24], [5.61, 2.65, 7.61], [3.74, 2.65, 10.29], [5.61, 0.0, 9.98], [3.74, 0.0, 12.92], [5.61, 2.65, 12.92], [3.76, 2.81, 15.63], [5.43, 10.58, 15.76], [3.8, 0.84, 18.56], [5.96, 2.99, 18.19], [3.74, 5.3, 7.24], [5.61, 7.94, 7.61], [3.74, 7.94, 10.29], [5.61, 5.29, 9.98], [3.74, 5.29, 12.92], [5.61, 7.94, 12.92], [3.68, 7.74, 15.43], [5.81, 5.31, 15.73], [3.77, 5.15, 18.47], [5.13, 8.27, 17.95], [0.23, 1.2, 31.12], [4.6, 10.02, 30.82], [1.97, 10.02, 30.48], [5.75, 8.26, 29.18], [3.15, 1.2, 28.92], [0.25, 10.02, 28.52], [5.23, 10.02, 27.12], [2.34, 1.2, 26.63], [7.2, 1.2, 26.53], [3.49, 10.02, 25.01], [0.86, 10.03, 24.93], [5.47, 1.2, 24.45], [2.98, 1.2, 23.01], [7.5, 10.11, 22.69], [4.92, 10.01, 22.36], [0.94, 8.24, 21.18], [5.94, 1.19, 20.57], [2.64, 9.94, 20.44], [0.23, 4.72, 31.12], [4.6, 2.97, 30.82], [1.97, 2.96, 30.48], [5.75, 1.2, 29.18], [3.15, 4.72, 28.92], [0.25, 2.97, 28.52], [5.23, 2.97, 27.12], [2.34, 4.73, 26.63], [7.2, 4.73, 26.53], [3.51, 2.97, 25.01], [0.89, 2.97, 24.97], [5.47, 4.73, 24.44], [2.99, 4.74, 22.99], [0.05, 2.97, 22.74], [4.96, 2.96, 22.37], [1.11, 1.35, 21.11], [5.91, 4.72, 20.56], [2.98, 2.98, 20.33], [0.23, 8.25, 31.12], [4.6, 6.49, 30.82], [1.97, 6.49, 30.48], [5.75, 4.73, 29.18], [3.15, 8.25, 28.92], [0.25, 6.5, 28.52], [5.23, 6.49, 27.12], [2.34, 8.26, 26.63], [7.2, 8.26, 26.53], [3.5, 6.49, 25.01], [0.87, 6.49, 24.94], [5.46, 8.26, 24.43], [2.93, 8.25, 23.03], [7.5, 6.4, 22.7], [4.92, 6.52, 22.35], [1.1, 4.6, 21.1], [5.93, 8.29, 20.49], [2.68, 6.54, 20.49]], "largest_force_eV_per_A": 0.021}, "notes_on_the_results": {"warnings": ["TaAs₂ has few states at its Fermi level, which its faces, strain or doping can therefore move, and it's calculated without spin–orbit coupling."]}, "run_times": ["structure search with the learned potential PET-MAD and D3 (94 atoms): 211 s on 16 vCPUs (AMD EPYC).", "r²SCAN+rVV10 relaxation of a slab in our DFT code, 2 runs (40 to 94 atoms): 283 to 2,379 s each on 16 vCPUs (AMD EPYC).", "r²SCAN+rVV10 single point of a slab in our DFT code (94 atoms): 1,219 s on 60 vCPUs (AMD EPYC).", "r²SCAN+rVV10 single point of a slab in our DFT code (40 atoms): 1,015 s on 16 vCPUs (AMD EPYC).", "r²SCAN+rVV10 relaxation of a slab in our DFT code (54 atoms): 135 s on 16 vCPUs (AMD EPYC).", "r²SCAN+rVV10 single point of a slab in our DFT code (54 atoms): 199 s on 16 vCPUs (AMD EPYC)."]}